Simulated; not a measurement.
{"conductor": "NbP (TaAs type)", "space_group": "I4_1md (109)", "shape": "a free-standing (100) film", "atoms_in_the_bare_cut's_repeat": "Nb14P14", "nominal_thickness_nm_at_r²SCAN's_lattice": 1.17, "series": ["The (100) films of NbP (TaAs type)", "Conductors' bare films of about 1.15 nm in thickness"], "about": "The ballistic conductance counts the channels that are open along the current, with the atoms at rest. It's the most that this perfect periodic structure could pass, with ideal contacts, and isn't a resistivity: a real line conducts far less once it's longer than a mean free path, and roughness can scatter its surface's states most.", "method": "Plane-wave PAW DFT in VASP, in r²SCAN, PBEsol, RPBE and PBEsol+SOC, at 450 eV, with the datasets P and Nb_pv, about 15 Å of vacuum and no dipole correction. The structure is r²SCAN's, and in PBEsol and RPBE it's scaled evenly to that method's own bulk volume, without being relaxed again. PBEsol+SOC adds spin–orbit coupling to PBEsol's converged potential, without further self-consistency. The self-consistent run, which gives the work function, has a Gaussian smearing of 0.06 eV, and k-points that span 60 Å or more. In its fixed potential we took the bands and their slopes at 90 k-points in r²SCAN. Our own script then continued each level linearly across its cell of that mesh, found the chemical potential at 300 K, and averaged the number of open channels over the electrons' energies. The bulk's values are calculated likewise, along the same direction, with our tests' finer mesh and shorter step, which may still leave them a few per cent too high. The nominal thickness is that of a layer that holds the conductor's atoms at the bulk's mean volume for an atom. The excess energy is at 0 K, over as much of the bulk crystal as its atoms make. 1 fΩ m² is 10⁻¹⁵ Ω m², and one quantum is 77.5 µS.", "structure_found_by": "It's a flat cut through the crystal. It keeps r²SCAN's bulk lattice along its plane, in the shortest repeat. PBEsol relaxed all its atoms, both as cut and from a shaken start with no symmetry. The shaken one ended no lower, to within 9 meV, so r²SCAN then relaxed the other. Longer repeats and other packings weren't searched, so it needn't be the lowest form, and a real film might reconstruct or break up. r²SCAN's relaxation has 0.1 eV of smearing, and k-points that span 40 Å or more. With those it also tried a start with parallel moments and one with mixed signs. The cell is 0.068 eV lower with moments, so it was relaxed again with them, and the other methods start from those. Each method's final run also started from larger moments, whose state is taken, with no further relaxation, if it's over 3 meV lower. Another magnetic order may be lower still.", "tests": "Our sums gave free electrons' exact conductance within 1% in one, two and three dimensions, but they can miscount at a node or a small gap, usually upwards, unless the mesh there is very fine. Several metals' bulk conductances are within about 1% of those that a second code, our DFT code, gave by another method, and CoSi's and CuAl2's within 3%. A finer mesh moved most tested bulks' by at most about 1%. In seven films, of Cu, Ru, Mo, NiAl, MoP, CoSi and NbAs, a cutoff of 600 eV, 5 Å more vacuum, denser k-points or a finer mesh for the bands moved r²SCAN's conductance by at most 1.1%, its excess energy by 0.4% and its work function by 0.03 eV (0.7%). ", "lab_check": "The conductance hasn't been checked against measurements. The work functions missed our check, on 24 clean faces of ten elements, in films of 1.5 nm or more, against Derry, Kern and Worth's recommended values (as arXiv:1902.07811 quotes them). On average r²SCAN's were 0.28 eV (5.9%) off, PBEsol's 0.20 eV (4.2%) and RPBE's 0.41 eV (8.7%), mostly too low, where our mark was 5%. Their changes between faces were 38 to 43% off, against a mark of 35%, though about 89% had the right sign.", "doubts": ["Some of these results are doubtful; see the notes after them."], "results": {"r²SCAN": {"ballistic_conductance_along": {"[010]": {"in_quanta_of_2e2_over_h_per_nm_of_width": 3.98, "per_area_of_the_cross_section_per_fOhm_m2": 0.263, "the_bulk's_per_fOhm_m2": 0.0568, "over_the_bulk's": 4.64, "quanta_with_the_chemical_potential_shifted_by_eV": {"-0.2": 5.09, "-0.1": 5.48, "+0.1": 2.9, "+0.2": 3.55}, "percent_in_the_up_spin": 55, "conductivity_over_the_bulk's_if_all_states_had_one_lifetime": 2.21}, "[001]": {"in_quanta_of_2e2_over_h_per_nm_of_width": 2.07, "per_area_of_the_cross_section_per_fOhm_m2": 0.137, "the_bulk's_per_fOhm_m2": 0.0256, "over_the_bulk's": 5.35, "quanta_with_the_chemical_potential_shifted_by_eV": {"-0.2": 2.26, "-0.1": 2.75, "+0.1": 1.17, "+0.2": 1.22}, "percent_in_the_up_spin": 57, "conductivity_over_the_bulk's_if_all_states_had_one_lifetime": 2.89}}, "density_of_states_at_the_chemical_potential_per_eV_and_atom_of_the_conductor": 0.43, "the_bulk's_density_of_states": 0.0444, "work_function_eV": 4.69, "excess_energy_eV_per_atom": 0.474, "excess_energy_per_nominal_surface_J_m2": 2.77, "moments_in_the_atoms'_spheres_muB": {"least": -0.1, "most": 0.52, "sum": 0.87}}, "PBEsol": {"lengths_scaled_by": 0.9912, "ballistic_conductance_along": {"[010]": {"in_quanta_of_2e2_over_h_per_nm_of_width": 4.03, "per_area_of_the_cross_section_per_fOhm_m2": 0.269, "the_bulk's_per_fOhm_m2": 0.0604, "over_the_bulk's": 4.45, "quanta_with_the_chemical_potential_shifted_by_eV": {"-0.2": 5.83, "-0.1": 5.33, "+0.1": 5.02, "+0.2": 4.56}, "conductivity_over_the_bulk's_if_all_states_had_one_lifetime": 2.29}, "[001]": {"in_quanta_of_2e2_over_h_per_nm_of_width": 1.49, "per_area_of_the_cross_section_per_fOhm_m2": 0.0992, "the_bulk's_per_fOhm_m2": 0.0272, "over_the_bulk's": 3.65, "quanta_with_the_chemical_potential_shifted_by_eV": {"-0.2": 2.78, "-0.1": 2.36, "+0.1": 2.0, "+0.2": 2.69}, "conductivity_over_the_bulk's_if_all_states_had_one_lifetime": 1.63}}, "density_of_states_at_the_chemical_potential_per_eV_and_atom_of_the_conductor": 0.368, "the_bulk's_density_of_states": 0.0478, "work_function_eV": 4.63, "excess_energy_eV_per_atom": 0.497, "excess_energy_per_nominal_surface_J_m2": 2.95, "moments_in_the_atoms'_spheres_muB": "none"}, "RPBE": {"lengths_scaled_by": 1.0047, "ballistic_conductance_along": {"[010]": {"in_quanta_of_2e2_over_h_per_nm_of_width": 3.58, "per_area_of_the_cross_section_per_fOhm_m2": 0.235, "the_bulk's_per_fOhm_m2": 0.0584, "over_the_bulk's": 4.03, "quanta_with_the_chemical_potential_shifted_by_eV": {"-0.2": 5.49, "-0.1": 5.16, "+0.1": 4.0, "+0.2": 4.65}, "percent_in_the_up_spin": 60, "conductivity_over_the_bulk's_if_all_states_had_one_lifetime": 1.92}, "[001]": {"in_quanta_of_2e2_over_h_per_nm_of_width": 1.72, "per_area_of_the_cross_section_per_fOhm_m2": 0.113, "the_bulk's_per_fOhm_m2": 0.0266, "over_the_bulk's": 4.24, "quanta_with_the_chemical_potential_shifted_by_eV": {"-0.2": 2.41, "-0.1": 2.48, "+0.1": 1.59, "+0.2": 2.16}, "percent_in_the_up_spin": 64, "conductivity_over_the_bulk's_if_all_states_had_one_lifetime": 2.06}}, "density_of_states_at_the_chemical_potential_per_eV_and_atom_of_the_conductor": 0.481, "the_bulk's_density_of_states": 0.0503, "work_function_eV": 4.46, "excess_energy_eV_per_atom": 0.421, "excess_energy_per_nominal_surface_J_m2": 2.43, "moments_in_the_atoms'_spheres_muB": {"least": -0.04, "most": 0.32, "sum": 0.56}}, "PBEsol+SOC": {"lengths_scaled_by": 0.9912, "ballistic_conductance_along": {"[010]": {"in_quanta_of_2e2_over_h_per_nm_of_width": 3.82, "per_area_of_the_cross_section_per_fOhm_m2": 0.254, "the_bulk's_per_fOhm_m2": 0.054, "over_the_bulk's": 4.71, "quanta_with_the_chemical_potential_shifted_by_eV": {"-0.2": 5.75, "-0.1": 5.04, "+0.1": 4.62, "+0.2": 4.12}, "conductivity_over_the_bulk's_if_all_states_had_one_lifetime": 2.37}, "[001]": {"in_quanta_of_2e2_over_h_per_nm_of_width": 1.44, "per_area_of_the_cross_section_per_fOhm_m2": 0.0958, "the_bulk's_per_fOhm_m2": 0.0248, "over_the_bulk's": 3.87, "quanta_with_the_chemical_potential_shifted_by_eV": {"-0.2": 2.55, "-0.1": 2.24, "+0.1": 1.98, "+0.2": 2.66}, "conductivity_over_the_bulk's_if_all_states_had_one_lifetime": 1.86}}, "density_of_states_at_the_chemical_potential_per_eV_and_atom_of_the_conductor": 0.371, "the_bulk's_density_of_states": 0.0472}}, "agreement_on_the_conductance_per_area": {"[010]": {"range_across_methods_as_percent_of_their_mean": 13, "it_is": "above the bulk's in every method"}, "[001]": {"range_across_methods_as_percent_of_their_mean": 37, "it_is": "above the bulk's in every method"}}, "inside_the_film": {"about": "In r²SCAN. The shares of the conductance along [010] weigh each state by its projections on the atoms' spheres, which favour d orbitals.", "layers": 7, "spacings_of_the_top_layers_in_the_bulk_and_here_A": [[1.675, 1.577], [1.675, 1.701], [1.675, 1.675]], "percent_of_the_conductance_by_layer_from_the_top": [["Nb2P2", 20.4], ["Nb2P2", 12.7], ["Nb2P2", 12.5], ["Nb2P2", 8.8], ["Nb2P2", 12.5], ["Nb2P2", 12.7], ["Nb2P2", 20.4]]}, "structure_in_r²SCAN": {"repeat_A": [[3.3501, 0.0, 0.0], [0.0, 11.4742, 0.0]], "currents'_directions": {"[010]": [1.0, 0.0, 0.0], "[001]": [0.0, -1.0, 0.0]}, "atoms_A": [["P", 1.675, 7.599, 7.56], ["P", 0.0, 4.583, 7.548], ["Nb", 1.675, 2.765, 7.636], ["Nb", 0.0, 0.202, 7.642], ["P", 0.0, 1.945, 9.289], ["P", 1.675, 10.573, 9.153], ["Nb", 0.0, 8.589, 9.153], ["Nb", 1.675, 5.707, 9.1], ["P", 1.675, 7.646, 10.846], ["P", 0.0, 4.816, 10.867], ["Nb", 1.675, 2.899, 10.905], ["Nb", 0.0, -0.003, 10.883], ["P", 0.0, 1.914, 12.55], ["P", 1.675, 10.51, 12.55], ["Nb", 0.0, 8.594, 12.55], ["Nb", 1.675, 5.749, 12.55], ["P", 1.675, 7.646, 14.254], ["P", 0.0, 4.816, 14.233], ["Nb", 1.675, 2.899, 14.195], ["Nb", 0.0, -0.003, 14.217], ["P", 0.0, 1.945, 15.811], ["P", 1.675, 10.573, 15.947], ["Nb", 0.0, 8.589, 15.947], ["Nb", 1.675, 5.707, 16.0], ["P", 1.675, 7.599, 17.54], ["P", 0.0, 4.583, 17.552], ["Nb", 1.675, 2.765, 17.464], ["Nb", 0.0, 0.202, 17.458]], "their_moments_muB": [0.01, 0.01, -0.1, 0.53, -0.01, -0.01, 0.01, 0.0, 0.0, 0.0, 0.02, 0.01, 0.0, 0.0, 0.0, 0.0, 0.0, 0.0, 0.02, 0.01, -0.01, -0.01, 0.01, 0.0, 0.01, 0.01, -0.1, 0.53]}, "notes_on_the_results": {"doubts": ["It has moments in r²SCAN, unlike the bulk in these runs. r²SCAN tends to overestimate a metal's moments, so they may be too large or spurious.", "The methods differ by over half on the largest moment, which is part of their spread.", "In PBEsol and PBEsol+SOC the conductance changes by over half within 0.1 eV of the chemical potential, so a small error in the levels would move it much."]}, "run_times": ["r²SCAN relaxation of a bulk crystal, in VASP, 2 runs (4 atoms): 45 to 303 s each on 16 vCPUs (AMD EPYC, Intel Xeon).", "r²SCAN bands of a bulk crystal, in VASP (4 atoms): 7,764 s on 32 vCPUs (AMD EPYC).", "PBEsol relaxation of a bulk crystal, in VASP, 2 runs (4 atoms): 20 to 93 s each on 16 vCPUs (AMD EPYC).", "PBEsol bands of a bulk crystal, in VASP (4 atoms): 2,304 s on 32 vCPUs (AMD EPYC).", "RPBE relaxation of a bulk crystal, in VASP, 2 runs (4 atoms): 23 to 115 s each on 16 vCPUs (AMD EPYC).", "RPBE bands of a bulk crystal, in VASP (4 atoms): 3,705 s on 32 vCPUs (AMD EPYC).", "PBEsol bands with spin–orbit coupling of a bulk crystal, in VASP (4 atoms): 16,345 s on 32 vCPUs (Intel Xeon).", "PBEsol relaxation of a film, in VASP, 2 runs (28 atoms): 1,182 to 2,234 s each on 32 vCPUs (AMD EPYC, Intel Xeon).", "r²SCAN relaxation of a film, in VASP, 2 runs (28 atoms): 1,637 to 3,333 s each on 32 vCPUs (AMD EPYC, Intel Xeon).", "r²SCAN single point of a film, in VASP, 3 runs (28 atoms): 2,249 to 10,425 s each on 32 vCPUs (AMD EPYC, Intel Xeon).", "r²SCAN bands of a film, in VASP (28 atoms): 7,115 s on 32 vCPUs (AMD EPYC).", "r²SCAN single point of a bulk crystal, in VASP (4 atoms): 216 s on 16 vCPUs (Intel Xeon).", "PBEsol bands of a film, in VASP (28 atoms): 4,214 s on 32 vCPUs (AMD EPYC).", "PBEsol single point of a film, in VASP (28 atoms): 1,026 s on 32 vCPUs (AMD EPYC).", "PBEsol single point of a bulk crystal, in VASP (4 atoms): 53 s on 16 vCPUs (Intel Xeon).", "RPBE bands of a film, in VASP (28 atoms): 3,635 s on 32 vCPUs (Intel Xeon).", "RPBE single point of a film, in VASP (28 atoms): 1,261 s on 32 vCPUs (AMD EPYC).", "RPBE single point of a bulk crystal, in VASP (4 atoms): 102 s on 16 vCPUs (AMD EPYC).", "PBEsol bands with spin–orbit coupling of a film, in VASP (28 atoms): 8,383 s on 32 vCPUs (AMD EPYC)."]}